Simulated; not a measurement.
{"step": "Ru(dmpd)2* → Ru(CH3C(CH2)CHC(CH2)CH2)(dmpd)* + H*", "covered_by": "dmpd*, 2 in the cell, or 1.2 a nm²", "abbreviations": {"dmpd": "2,4-dimethylpentadienyl, C7H11"}, "face": "Ru(10-15)", "about": "Part of a network of reactions for the thermal atomic layer deposition of Ru on itself. The slab was cut from the crystal at rev-vdW-DF2's lattice (a = 2.711, c = 4.276 Å), and is 7.2 Å thick, with its lowest 50% of atoms held. It has narrow (0001) terraces, between steps of both close-packed sorts. In rev-vdW-DF2's tests of this slab with Cl, CO and an adatom, a finer k-mesh than the energies' moved an energy of adsorption by up to 0.01 eV (0.6%), a wider cell (where the site was the same) by 0.01 eV (0.6%), and more held layers by 0.13 eV (7.0%), where the percentages are of those energies' mean size.", "method": "Plane-wave PAW DFT in our DFT code. rev-vdW-DF2 made the structures and vibrations, from starts that learned potentials proposed, and r²SCAN+rVV10, optB88-vdW and RPBE are single points on those structures. optB88-vdW is close kin to rev-vdW-DF2, so their agreement shows little. RPBE has no dispersion, so it binds large fragments too weakly, to the slab and to each other. A star marks what is adsorbed. Energies are electronic, with no zero-point energy unless they say so. PET-MAD ran with D3 dispersion. The slab is Ru100, with its lowest 50 atoms held, in a cell of 1.69 nm² by 25 Å, with a dipole correction. Its k-mesh is 2×2 shifted for structures and 2×2 shifted for energies, which are extrapolated from a Gaussian smearing of 0.2 eV. Each energy had a search for lower electronic states. rev-vdW-DF2's also tested for a magnet, and the other methods have spin only where it found one. In a bond or a structure the slab's atoms are marked (s) and the layer's (l), and z is from the slab's highest atom under the layer alone. Atoms count as bonded within 1.22 times the sum of their covalent radii plus 0.1 Å, and hollows of different stacking aren't told apart. Wavenumbers are with the slab held still, so by the reduced mass the stretch of a bond to one of its atoms is too low, by up to about half where that atom is much the lighter. The layer is held still too, so the stretch of a heavy atom's bond to one of its light atoms can be several times too low. The layer's copies are spectators, and whatever the equation names is added to them. Every structure has that same count, which stay whole on the slab but are arranged anew, and its energy is taken against the layer alone, as its own search arranged it, which needn't be the lowest way. What is added can squeeze the spectators into the rest of a small cell, which can cost more than on a wide face at this coverage. Only a metal atom that is added, bare or in a complex, may bond to spectators, and not if one of its ligands is their like. Any other bond to one counts as another species, and so as another step. Whether such a layer would form, or last at a process's temperature, isn't tested here. Each reactant and product is at its lowest found, in a cell of its own with the whole layer. But Ru(dmpd)2* was sought by landing the free molecule, so a lower form may lie behind a barrier. A path may pass through such a form, and the values still count from the given one.", "the_layer_alone_in_rev-vdW-DF2": {"copies_by_their_bonds": {"C to 1 Ru (×3); C to 2 Ru (×2)": 1, "C to 1 Ru (×2); C to 2 Ru (×3)": 1}}, "search": "The learned potential PET-MAD began 18 scans and 40 guesses with the bonds half made, tried tops in 64 further arrangements of the spectators, and refined the lowest. DFT tried 2 of its lowest paths, and a lower one may exist. Moves between sites, of the spectators too, are taken to be faster than the step.", "known_errors": ["Against 15 barriers of small molecules on Ru, Rh, Ir and NiAl, derived from measurements (three are those of functionals that match molecular beams, one of them RPBE), the mean absolute error was 0.41 eV (46% of the mean size) in rev-vdW-DF2, 0.50 (55%) in r²SCAN+rVV10, 0.35 (39%) in optB88-vdW and 0.16 (18%) in RPBE. On average rev-vdW-DF2 put the 7 from the gas 0.56 eV (77%) too low, the 5 splittings on the surface 0.29 eV (31%) too low and the 3 recombinations 0.28 eV (22%) too high. In rev-vdW-DF2, 29 differences between them of over 0.2 eV (0.87 on average) were 58% off, and 86% had the right sign. So rev-vdW-DF2 missed our pass mark (0.2 eV and 25%, with differences under 50% off and 85% right in sign). RPBE met it. Trends between faces are barely tested. No measured case had a halogen, a precursor or a large ligand, or was on Mo or a silicide.", "In all 26 whole reactions that were checked against tabulated enthalpies (of metal halides, carbonyls and RuO₄), all four methods put the way from the gaseous precursor to the film too far uphill, by a mean 1.6 to 1.9 eV a molecule (47% to 57% of the mean size). Their spread doesn't show this error, and how it's shared among the steps is unknown.", "That check is of clean faces. Among spectators only two values were checked, water's binding among O on Ru and CO's barrier to burning among O on Rh (with 0.44 of a layer, against the measured 0.5), and the mean absolute error was 0.18 eV (20% of the mean size) in rev-vdW-DF2, 0.33 (37%) in r²SCAN+rVV10, 0.18 (21%) in optB88-vdW and 0.27 (30%) in RPBE. These are too few for a pass.", "A lower arrangement may exist. A fragment that is no step's reactant has seldom had such a start.", "Of 161 random states and tops on covered faces, a search twice as long from another seed found one lower by over 0.1 eV for 29 (18%), by 1.12 eV at most, and only a higher one for 25. It found one for 1 of the 2 that had none.", "In 14 random cases with no spin in the narrower cells, VASP's r²SCAN+rVV10 gave the saddles' heights over their two ends within 0.008 eV of this program's on average (1.0% of their mean size), and 0.04 eV at worst."], "outcome": "The top is a saddle that was converged on DFT's forces, with a negative curvature along its mode. DFT relaxations from its two sides gave the structures before and after it. Those could stop at 0.05 eV/Å, so either may be a shelf and no true minimum.", "top_above_the_reactants_eV": {"covered": {"rev-vdW-DF2": 0.29, "r²SCAN+rVV10": 0.27, "optB88-vdW": 0.4, "RPBE": 0.43, "range": "0.16 eV, 46% of their mean size (0.13 eV without RPBE)"}, "clean": {"rev-vdW-DF2": 0.75, "r²SCAN+rVV10": 0.79, "optB88-vdW": 0.78, "RPBE": 0.64}}, "top_above_the_free_molecule_eV": {"covered": {"rev-vdW-DF2": -2.92, "r²SCAN+rVV10": -3.36, "optB88-vdW": -2.76, "RPBE": 1.41, "range": "4.77 eV, 183% of their mean size (0.60 eV without RPBE)", "signs": "differ, but only by RPBE's"}, "clean": {"rev-vdW-DF2": -4.01, "r²SCAN+rVV10": -4.66, "optB88-vdW": -3.72, "RPBE": -0.67}}, "rise_of_the_top_from_the_clean_face_eV": {"rev-vdW-DF2": 1.1, "r²SCAN+rVV10": 1.3, "optB88-vdW": 0.96, "RPBE": 2.08, "range": "1.12 eV, 82% of their mean size (0.34 eV without RPBE)", "signs": "agree"}, "entrance": "PET-MAD pressed the molecule through the layer onto the slab and lifted it off in several ways, and DFT relaxed only the highest point of the lowest one or two, with the height of its centre held and springs that keep its bonds from stretching far, which can raise it. A point whose layer then moved by over 0.8 Å is passed over, so the easiest way in may be lower. It lay 5.4 Å from the slab, and at 0.33 eV against the free molecule in rev-vdW-DF2. It was still 1.6 Å above the layer there, so that energy probably comes from bending the molecule or rearranging the layer, which weren't told apart. It may be a real cost of getting ready to bind, or may be the search's. The layer moved by up to 0.3 Å in that relaxation, so a point further in may lie higher.", "rates": {"about": "By transition-state theory, at kT/h over the highest in free energy of the top and the two sides, with no tunnelling, diffusion or count of equivalent paths. Where two fragments meet, a constant is per site, and is to be multiplied by both coverages. The adsorbate's atoms vibrate harmonically on a rigid slab, with imaginary modes and those under 50 cm⁻¹ raised to that, which understates the entropy of what is loosely bound. They leave out the layer's own vibrations and the entropy of its arrangements. The products apart have no energy here, so no rise to them is counted.", "°C": [200, 300, 400], "forward": {"rev-vdW-DF2_zero_point_change_to_the_top_eV": -0.14, "rev-vdW-DF2_prefactor_over_the_top_at_300_°C_per_s": "2.4e+12", "log10_rate_constant_per_s": {"rev-vdW-DF2": [10.8, 11.1, 11.3], "r²SCAN+rVV10": [11.0, 11.3, 11.5], "optB88-vdW": [9.6, 10.1, 10.5], "RPBE": [9.3, 9.8, 10.3], "range": [1.7, 1.5, 1.2], "range_without_RPBE": [1.4, 1.2, 1.0]}}, "from_the_gas": {"about": "Of an ideal gas that is trapped at every collision, and then either leaves or takes this step, on 15 sites a nm². It assumes a free way to where the path begins, which may be a ready hole in the layer, so the real chance may be orders of magnitude lower.", "collisions_per_site_and_s_at_10_Pa": [4700.0, 4300.0, 4000.0], "log10_chance_per_collision_if_the_way_in_is_free": {"rev-vdW-DF2": [0.0, 0.0, 0.0], "r²SCAN+rVV10": [0.0, 0.0, 0.0], "optB88-vdW": [0.0, 0.0, 0.0], "RPBE": [-18.1, -16.1, -14.7], "range": [18.1, 16.1, 14.7], "range_without_RPBE": [0.0, 0.0, 0.0]}}}, "in_rev-vdW-DF2": {"apart": {"Ru(dmpd)2*": "Ru to 5 Ru; C to 1 Ru (×6); H to 1 Ru (×3); C to 2 Ru", "H*": "H to 2 Ru"}, "along_the_path": {"before": {"eV_against_the_top_on_the_structures_mesh": -0.3, "parting_C16–H18_Å": 1.1, "bonded": "Ru to 5 Ru; C to 1 Ru (×6); H to 1 Ru (×3); C to 2 Ru"}, "top": {"eV_against_the_top_on_the_structures_mesh": 0.0, "parting_C16–H18_Å": 1.51, "bonded": "Ru to 5 Ru; C to 1 Ru (×7); H to 1 Ru (×3); H to 2 Ru; C to 2 Ru"}, "after": {"eV_against_the_top_on_the_structures_mesh": -0.34, "parting_C16–H18_Å": 2.5, "bonded": "Ru to 5 Ru; C to 1 Ru (×7); H to 1 Ru (×3); H to 2 Ru; C to 2 Ru"}}, "at_the_top": {"bonds_to_the_slab_Å": {"Ru1–Ru(s)": [2.72, 2.74, 2.74, 2.76, 2.85], "C2–Ru(s)": [2.27], "H3–Ru(s)": [1.95], "C10–Ru(s)": [2.24], "C12–Ru(s)": [2.24], "C13–Ru(s)": [2.13], "C16–Ru(s)": [2.29], "H18–Ru(s)": [1.79, 1.95], "C20–Ru(s)": [2.3], "H21–Ru(s)": [1.84], "C30–Ru(s)": [2.18], "C31–Ru(s)": [2.14, 2.37], "H33–Ru(s)": [1.96]}, "own_bonds_Å": {"Ru1–C2": 2.17, "C2–H3": 1.2, "Ru1–C5": 2.23, "C2–C5": 1.43, "C5–C6": 1.52, "C5–C10": 1.49, "C10–C12": 1.45, "C12–C13": 1.45, "C12–C16": 1.45, "Ru1–C20": 2.15, "C20–H21": 1.22, "Ru1–C23": 2.2, "C20–C23": 1.44, "C23–C24": 1.5, "Ru1–C28": 2.24, "C23–C28": 1.43, "C28–C30": 1.5, "C30–C31": 1.49, "C31–H33": 1.16, "C30–C34": 1.53}, "bader_charge_e": -1.04, "bader_charges_e": {"Ru1": 0.4, "C2": -0.3, "C5": -0.07, "C6": 0.03, "C10": -0.12, "C12": -0.08, "C13": -0.17, "C16": -0.11, "C20": -0.27, "C23": -0.07, "C24": 0.04, "C28": -0.11, "C30": -0.07, "C31": -0.25, "C34": 0.02}, "work_function_eV": {"the_layer_alone": 4.01, "with_it": 3.69}, "wavenumbers_cm-1": "646i 84 98 115 124 141 156 164 172 183 192 193 213 223 234 245 260 291 310 320 324 338 362 370 385 397 422 431 438 446 461 466 517 529 544 555 556 574 602 616 622 719 765 802 823 842 854 865 872 899 911 912 932 951 963 972 978 992 1007 1011 1016 1024 1053 1064 1073 1125 1134 1160 1213 1234 1259 1297 1315 1330 1343 1345 1353 1368 1375 1381 1386 1405 1417 1418 1424 1427 1430 1431 1444 1456 1672 1816 2373 2875 2899 2913 2928 2949 2957 2979 2982 2985 2988 2988 3023 3037 3039 3051 3057 3060 3072", "to_the_nearest_spectators_Å": ["H15–H(l) 1.79", "H35–H(l) 1.85"], "structure_Å": "Ru1 0.00 0.00 0.98; C2 -1.81 1.17 1.24; H3 -2.83 1.29 0.63; H4 -1.53 2.18 1.53; C5 -1.84 0.14 2.24; C6 -1.78 0.58 3.69; H7 -1.68 -0.26 4.38; H8 -2.73 1.09 3.95; H9 -0.97 1.30 3.88; C10 -2.63 -1.10 2.00; H11 -2.23 -1.98 2.50; C12 -4.08 -1.08 1.91; C13 -4.90 0.13 1.89; H14 -5.96 -0.05 2.09; H15 -4.49 0.95 2.49; C16 -4.66 -2.38 1.66; H17 -4.26 -3.23 2.21; H18 -4.58 -2.95 0.25; H19 -5.76 -2.40 1.58; C20 1.37 -1.59 1.48; H21 2.55 -1.68 1.20; H22 1.00 -2.61 1.36; C23 1.06 -0.88 2.69; C24 0.54 -1.58 3.91; H25 1.33 -2.24 4.29; H26 -0.33 -2.22 3.70; H27 0.28 -0.88 4.72; C28 1.46 0.49 2.60; H29 1.12 1.19 3.39; C30 2.78 0.78 1.95; C31 2.90 2.16 1.39; H32 2.71 3.01 2.07; H33 4.02 2.33 1.12; C34 3.97 0.40 2.84; H35 3.82 -0.55 3.35; H36 4.09 1.18 3.62; H37 4.90 0.35 2.26; Ru(s) 0.62 0.24 -1.66; Ru(s) -1.98 0.43 -0.90; Ru(s) -0.68 -2.03 -0.91; Ru(s) 1.34 2.15 -0.07; Ru(s) 2.57 -0.25 0.05; Ru(s) -3.22 -1.82 -0.03; Ru(s) -4.63 0.54 -0.19; Ru(s) -5.22 -2.93 -1.59; Ru(s) 3.81 2.00 -0.79; H(l) -4.85 2.70 2.42; H(l) 3.97 -2.27 2.68"}}, "notes": ["The two faces' tops are bound in unlike ways, so their difference includes a change of path.", "In RPBE the reactant lies above the free molecule at this structure, so barriers and rates from that state mean little there."], "doubts": ["Some of these results are doubtful; see the notes after them."], "notes_on_the_results": {"doubts": ["In rev-vdW-DF2 2 of 5 starts of Ru(dmpd)2* didn't stay as they were. The lowest of those became Ru(CH3C(CH)CHC(CH2)CH3)(dmpd)* + H*, 0.56 eV below the given state, which may be short-lived.", "In rev-vdW-DF2 1 of 4 starts of Ru(dmpd)2* on the clean face didn't stay as they were. The lowest of those became Ru(CH3C(CH)CHC(CH2)CH3)(dmpd)* + H*, 0.27 eV below the given state, which may be short-lived."]}, "run_times": ["a search for a fragment's layers with the learned potential PET-MAD (190 atoms): 2,740 s on 16 vCPUs (AMD EPYC).", "anneals by molecular dynamics, and relaxations with a learned potential, and not DFT (136 atoms): 121 s on one shared H100.", "relaxations with a learned potential, and not DFT (136 atoms): 2 s on one shared H100.", "rev-vdW-DF2 relaxation of a slab in our DFT code, 4 runs (136 atoms): 371 to 714 s each on 16 vCPUs (AMD EPYC).", "rev-vdW-DF2 single point on a slab in our DFT code, with a search for lower electronic states, 3 runs (136 to 173 atoms): 202 to 995 s each on 16 vCPUs (AMD EPYC, Intel Xeon).", "a search for a fragment's poses with the learned potential PET-MAD (137 atoms): 2,494 s on 16 vCPUs (Intel Xeon).", "a search for a step's saddles with the learned potential PET-MAD, 2 runs (137 to 173 atoms): 2,160 to 2,823 s each on 16 vCPUs (Intel Xeon).", "a search for a fragment's poses among spectators with the learned potential PET-MAD (173 atoms): 2,909 s on 16 vCPUs (Intel Xeon).", "rev-vdW-DF2 search for a saddle and its ends in our DFT code, with the learned potential PET-MAD choosing the steps (173 atoms): 1,522 s on 16 vCPUs (AMD EPYC).", "r²SCAN+rVV10 single point on a slab in our DFT code, with a search for lower electronic states, 2 runs (136 to 173 atoms): 408 to 466 s each on 16 vCPUs (AMD EPYC, Intel Xeon).", "optB88-vdW single point on a slab in our DFT code, with a search for lower electronic states, 2 runs (136 to 173 atoms): 75 to 176 s each on 16 vCPUs (AMD EPYC, Intel Xeon).", "RPBE single point on a slab in our DFT code, with a search for lower electronic states, 2 runs (136 to 173 atoms): 82 to 105 s each on 16 vCPUs (AMD EPYC, Intel Xeon).", "rev-vdW-DF2 force constants of an adsorbate by finite differences in our DFT code, 7 runs (173 atoms): 1,380 to 2,658 s each on 16 vCPUs (AMD EPYC, Intel Xeon)."]}